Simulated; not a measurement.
{"formula": "CuAsF6", "space_group": "Fm-3m", "property": "relaxed structure and formation energy", "method": {"name": "r²SCAN", "program": "dft", "known_error": "On oxides and halides in our tests, it missed measured formation enthalpies by 0.07 eV per atom and volumes by 1% on average. Its competing phases and elements may have used any of our builds. Put on one zero, their energies agreed within 0.13 meV per atom in nine of ten, but about one magnetic run in fifty ended in another state."}, "notes": ["A learned potential took the relaxation's first steps, and DFT finished it. No distortion of lower symmetry was looked for, except any that an order of spins or orbitals brings, so the crystal may be unstable against one.", "The hull is built from a list of measured and predicted phases of these elements, in the same method. Most of those were relaxed by a learned potential and then loosely by DFT, which in a few left the potential's cell as it was.", "In our tests the cohesive energies of 22 transition metals missed by 0.4 eV per atom on average, and a compound carries its elements' errors in proportion.", "The formation energy is relative to fcc Cu, black As (not its usual form) and F₂ molecules.", "Our list of phases has no other structure of this formula, so none was compared.", "r²SCAN puts Cu's and Ag's filled d levels too high, so such a compound's gap is typically 1 to 2 eV too narrow, and can close."], "caution": "Some of these results are doubtful; see the notes after them.", "structure": {"cell": {"a": 7.781}, "sites": [["Cu", "4a", 0, 0, 0], ["As", "4b", 0.5, 0.5, 0.5], ["F", "24e", 0.2717, 0, 0]], "relaxed_in": "r²SCAN", "before_relaxation": {"source": "a calculated one from the Alexandria database", "space_group": "Fm-3m", "cell": {"a": 7.852}, "sites": [["Cu", "4a", 0, 0, 0], ["As", "4b", 0.5, 0.5, 0.5], ["F", "24e", 0.2657, 0, 0]]}}, "values": {"formation_energy_eV_per_atom": -2.004, "energy_above_hull_meV_per_atom": 104, "cohesive_energy_eV_per_atom": 3.51, "band_gap_eV": 0.0, "states_at_fermi_level_per_eV_per_atom": 0.12, "unenhanced_sommerfeld_coefficient_mJ_per_K2_per_mol_of_atoms": 0.27, "density_g_per_cm3": 3.56, "volume_Å3_per_atom": 14.72, "magnetic_order": "none", "dimensions_of_bonding": 3, "is_polar": false, "nearest_neighbours_Å": {"As–F": 1.78, "Cu–F": 2.11}, "neighbours": {"Cu": "6 F at 2.11 Å [CuF₆ octahedron]", "As": "6 F at 1.78 Å [AsF₆ octahedron]", "F": "1 As at 1.78 Å and 1 Cu at 2.11 Å (As–F–Cu 180°)"}, "lowest_mixture_of_other_formulas": [{"formula": "Cu(AsF6)F", "space_group": "Imma", "share_of_atoms": 0.562, "formation_energy_eV_per_atom": -2.128, "structure_is_from": "the Materials Project"}, {"formula": "AsF3", "space_group": "Pna2_1", "share_of_atoms": 0.25, "formation_energy_eV_per_atom": -2.271, "structure_is_from": "the Materials Project"}, {"formula": "CuF2", "space_group": "P2_1/c", "share_of_atoms": 0.188, "formation_energy_eV_per_atom": -1.833, "structure_is_from": "the Materials Project"}], "energy_above_that_mixture_meV_per_atom": 104}, "notes_on_the_results": {"notes": ["The states at the Fermi level are averaged over about 0.1 eV. Its bands overlap so little that this average may be what gives it most of them, so they and the Sommerfeld coefficient are only rough.", "Through its 6 F, Cu shares corners with 6 As. Through its 6 F, As shares corners with 6 Cu.", "The relaxed crystal is itself among the listed phases, one built by analogy with a form of AgAsF₆.", "No lower state came from starting with parallel spins.", "Any gap is under 0.05 eV, as the valence and conduction bands touch or nearly do."]}, "run_times": {"relaxation_and_ground_state": ["The learned potential PET-MAD, first guess at the structure, which DFT may not use (8 atoms): 14 s on 4 vCPUs (AMD EPYC).", "r²SCAN single point, 5 runs (8 atoms): from 6 s (6×6×6 k-mesh, light settings) to 8 s (6×6×6 k-mesh, spin-polarised, light settings) on 4 vCPUs (AMD EPYC), summing to 34 s.", "r²SCAN relaxation (8 atoms, 7×7×7 k-mesh, 5 steps): 9 s on 4 vCPUs (AMD EPYC).", "r²SCAN single point with band energies, 3 runs (8 atoms, 7×7×7 k-mesh): from 6 s (bands at 18 k-points) to 14 s (bands at 233 k-points) on 4 vCPUs (AMD EPYC), summing to 30 s.", "Together these used 5.8 vCPU-minutes."]}}